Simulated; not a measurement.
{"material": "amorphous SiO₂/largely crystalline HfO₂ with an oxide layer of 50% Gd and 50% Ta", "family": "dipole layers between amorphous silica and largely crystalline hafnia", "design": {"dopant": "Gd", "codopant": "Ta", "share": 50}, "added_cations_1e14_per_cm2": {"Gd": 3.63, "Ta": 3.63}, "method": "Learned potentials made this structure. NEP89 quenched the two films, and PET-MAD relaxed them, and then, with every mass set to 25 u, melted the middle of the stack at 5000 K, held it at 3200 K for 4.5 ps, cooled it to 1400 K in 9 ps and then to 100 K, and relaxed it. r²SCAN in VASP at 420 eV (PAW, Γ point, dipole correction) then relaxed it for up to 12 steps, towards 0.12 eV/Å. Atoms tagged 0 stayed where the potentials put them, and those tagged 2 moved as one body. A threshold shift is the vacuum step of a blank, which is the same stack with a layer of HfO₂, less this stack's. The learned potential is poor for open 4f shells, so it melted Y in place of Gd, and only the DFT relaxation tells the two apart. There Gd is trivalent, with its 4f electrons held in the core, so their levels are left out of the gap. Our DFT code has no PAW file of Eu, Gd or Yb with 4f in the core, so VASP calculated these cells. The undoped ones are our DFT code's.", "check_against_measurements": "This method missed its check: for six elements, differences between mean shifts were 0.32 V off, where 0.25 was allowed and predicting no change gives 0.44. That supports a large change's direction, and not its size. The other quantities are unchecked. Measured with Gd alone, in other stacks: about −0.35 V from a cap of unknown dose, though +0.11 V without the gate's silicon overlayer (Caraveo-Frescas et al., Applied Physics Letters, 2012).", "limits": "There is no silicon channel, gate metal or fixed charge, and the layer was put at the interface by hand. The potentials have no explicit long-range electrostatics. PET-MAD's energies favour large dipoles more than r²SCAN's do, so it probably exaggerates differences between layers. The slab's free faces can set its gap. The melt's height is fixed by an assumed volume for each oxide, which the added thickness mostly repeats.", "note": "This is one small glass. Its step scatters from glass to glass by 0.6 to 1.2 V, depending on the layer, so only the mean of many is a prediction. A state's shares are of its weight inside VASP's PAW spheres, and another division would give other shares.", "zero_of_the_shifts": "The blank only adds HfO₂ to HfO₂, which should shift nothing, yet its vacuum step lies 0.26 ± 0.05 V from that of the stack with no layer, for an unknown cause. So the zero of these shifts is unsure by about that much, and those from the blank were mostly more negative than the measured ones. This layer's mean shift is negative from the blank and positive from the stack with no layer, so the calculation doesn't show which way it moves a threshold.", "threshold_shift_of_all_cells_V": {"mean": -0.164, "standard_error": 0.07, "cells": 128, "mean_from_the_stack_with_no_layer": 0.1}, "r2SCAN": {"vacuum_step_hafnia_less_silica_eV": -0.822, "slab_gap_eV": 3.924, "highest_filled_state_shares": {"Si": 0.0, "O": 0.94, "Hf": 0.06, "Ta": 0.0, "Gd": 0.0}, "lowest_empty_state_shares": {"Si": 0.0, "O": 0.17, "Hf": 0.16, "Ta": 0.65, "Gd": 0.01}, "threshold_shift_V": -0.139, "largest_force_left_eV_per_angstrom": 0.153, "dopants": {"Gd": {"effective_coordination_number": 5.13, "oxygen_bond_angstrom": 2.29, "share_of_its_oxygens_on_Si": 0.35, "share_of_its_oxygens_on_Hf": 0.71}, "Ta": {"effective_coordination_number": 4.98, "oxygen_bond_angstrom": 1.952, "share_of_its_oxygens_on_Si": 0.05, "share_of_its_oxygens_on_Hf": 0.84}}, "Si_O_Si_bridges": 41, "oxygens_on_one_Si": 14, "O_O_bonds": 0}, "structure_from_the_learned_potentials": {"cell_angstrom": [10.5, 10.5, 30.0], "elements": "Si O Si O O Si Si O Si O O O O Si O Si O O O O Si O Si O O Si Si Si O O O O Si O O Si O O O Si O O O Si O Si O O O O O O O Si Si O O O O O O O Si Si Si O Si O O Si O O Hf Hf Hf Hf Hf O O O Hf Hf O Hf Hf O O O O O O Hf O O O O O O Hf Hf O Hf O O O O O O Hf O O O Hf O Hf O Hf Hf O O O O O Hf O Hf O O O O O Hf Hf O Hf Hf O O O O O O O O O O O O O Ta Gd O Ta O O Gd O Ta O Gd Gd O O O Ta O O O", "tags": "111100101001000000000101111000010101001010100010101100110001111111110011222122222111221121121212111112121112121222121121221212121221122121112122111111111111111111111111", "positions_angstrom": [[7.259, 4.806, 9.323], [4.01, 3.804, 11.798], [9.34, 1.487, 11.526], [9.924, 0.456, 12.619], [0.617, 8.298, 5.988], [5.634, 7.336, 8.668], [5.618, 3.848, 11.758], [6.863, 6.361, 9.118], [5.804, 5.762, 14.139], [8.092, 10.269, 8.064], [0.619, 5.64, 6.123], [4.879, 7.659, 10.073], [3.835, 1.949, 5.497], [0.667, 4.243, 6.953], [4.625, 6.351, 7.842], [8.202, 0.136, 6.469], [4.425, 3.103, 7.739], [7.179, 9.641, 5.658], [0.771, 4.534, 8.552], [8.822, 2.155, 8.698], [4.677, 1.736, 8.577], [6.139, 4.078, 10.248], [8.435, 2.931, 7.331], [2.595, 8.736, 9.686], [3.376, 8.438, 15.62], [10.094, 7.169, 15.256], [3.131, 2.629, 11.056], [1.352, 7.004, 6.584], [7.817, 1.752, 6.347], [5.42, 7.312, 5.496], [9.778, 3.491, 6.631], [7.868, 9.523, 14.495], [3.579, 0.453, 6.14], [6.779, 1.942, 14.654], [2.006, 3.444, 6.521], [3.326, 7.562, 10.55], [9.753, 10.49, 5.989], [1.272, 7.04, 8.217], [9.986, 8.079, 16.634], [5.799, 8.831, 6.062], [2.568, 6.129, 10.296], [2.869, 7.014, 6.035], [2.27, 1.829, 12.159], [7.788, 0.97, 9.112], [6.238, 1.427, 8.901], [0.658, 9.84, 6.485], [8.652, 4.624, 10.126], [2.009, 0.063, 5.931], [0.434, 4.86, 11.166], [0.725, 9.852, 8.094], [4.229, 5.6, 14.512], [6.668, 4.972, 15.243], [3.978, 0.544, 7.718], [3.627, 3.347, 6.343], [7.424, 8.073, 14.977], [0.17, 8.482, 10.387], [5.976, 8.555, 7.655], [4.214, 4.76, 5.744], [7.401, 4.099, 7.854], [8.601, 6.978, 14.635], [0.767, 3.28, 18.333], [4.032, 1.69, 10.079], [9.716, 3.791, 11.017], [1.554, 4.879, 9.953], [5.52, 1.619, 13.662], [8.883, 2.963, 12.24], [1.087, 8.53, 9.072], [10.377, 2.328, 10.575], [4.566, 9.791, 5.58], [4.319, 6.324, 6.24], [6.015, 2.35, 12.288], [2.34, 3.494, 9.985], [6.906, 4.443, 22.972], [9.494, 2.69, 24.071], [4.243, 9.692, 24.063], [8.407, 8.256, 18.104], [9.496, 9.69, 24.068], [8.347, 0.943, 24.496], [5.497, 6.191, 22.488], [2.776, 6.192, 22.683], [1.66, 4.443, 22.975], [5.518, 6.119, 20.283], [1.656, 6.196, 18.827], [4.977, 2.299, 20.413], [9.493, 6.189, 24.07], [5.537, 4.446, 24.447], [6.952, 4.723, 20.697], [1.614, 4.383, 20.758], [0.287, 7.945, 24.437], [1.437, 8.04, 20.87], [9.309, 7.03, 19.485], [1.66, 7.943, 22.967], [9.036, 1.925, 19.731], [8.346, 4.443, 24.499], [7.855, 1.378, 16.942], [0.286, 4.438, 24.445], [0.456, 0.724, 15.165], [9.239, 10.082, 18.303], [5.603, 9.633, 20.421], [0.283, 2.72, 20.252], [1.358, 0.998, 20.702], [6.909, 7.938, 22.969], [4.69, 10.17, 17.705], [2.773, 2.695, 22.687], [2.943, 1.131, 16.113], [0.368, 5.775, 15.506], [5.031, 3.013, 16.495], [0.248, 2.685, 22.489], [3.527, 3.972, 15.373], [8.027, 6.189, 22.677], [6.459, 7.872, 20.944], [5.494, 2.701, 22.487], [6.91, 0.943, 22.969], [2.773, 9.693, 22.675], [2.85, 4.606, 18.976], [5.536, 0.944, 24.436], [4.02, 8.903, 13.81], [2.31, 9.726, 20.138], [8.347, 7.936, 24.496], [4.309, 6.048, 18.621], [8.022, 2.694, 22.682], [3.096, 7.946, 24.494], [6.661, 0.954, 20.838], [4.244, 2.694, 24.073], [6.968, 6.552, 18.805], [1.657, 0.942, 22.969], [5.921, 1.76, 18.678], [3.096, 0.941, 24.494], [3.412, 2.422, 18.84], [0.245, 9.694, 22.483], [5.537, 7.943, 24.44], [7.194, 3.322, 16.223], [2.066, 1.537, 14.156], [3.096, 4.446, 24.504], [4.245, 6.193, 24.073], [0.462, 6.289, 20.339], [5.496, 9.688, 22.48], [4.11, 2.355, 14.131], [2.37, 10.006, 13.714], [4.028, 8.472, 19.929], [0.252, 6.188, 22.49], [7.369, 3.869, 18.102], [0.287, 0.938, 24.443], [8.019, 9.69, 22.687], [4.38, 4.275, 20.4], [6.05, 7.439, 14.162], [6.103, 5.106, 12.682], [9.637, 4.56, 20.353], [0.474, 8.143, 14.286], [7.862, 0.86, 18.753], [1.366, 9.497, 16.098], [2.092, 9.364, 18.213], [4.256, 1.443, 17.458], [2.482, 4.519, 16.939], [8.182, 0.704, 10.668], [3.962, 8.066, 17.727], [3.225, 7.993, 12.138], [0.263, 4.196, 16.636], [1.644, 3.373, 14.864], [0.752, 9.132, 12.366], [8.826, 0.885, 14.822], [6.989, 9.56, 18.957], [9.321, 3.236, 15.822], [7.094, 8.043, 16.558], [8.217, 5.137, 19.178], [5.154, 0.028, 13.587], [9.538, 5.174, 17.649], [4.009, 0.522, 20.556]]}, "structure_after_r2SCAN": {"cell_angstrom": [10.5, 10.5, 30.0], "elements": "Si O Si O O Si Si O Si O O O O Si O Si O O O O Si O Si O O Si Si Si O O O O Si O O Si O O O Si O O O Si O Si O O O O O O O Si Si O O O O O O O Si Si Si O Si O O Si O O Hf Hf Hf Hf Hf O O O Hf Hf O Hf Hf O O O O O O Hf O O O O O O Hf Hf O Hf O O O O O O Hf O O O Hf O Hf O Hf Hf O O O O O Hf O Hf O O O O O Hf Hf O Hf Hf O O O O O O O O O O O O O Ta Gd O Ta O O Gd O Ta O Gd Gd O O O Ta O O O", "tags": "111100101001000000000101111000010101001010100010101100110001111111110011222122222111221121121212111112121112121222121121221212121221122121112122111111111111111111111111", "positions_angstrom": [[7.27, 4.807, 9.312], [4.119, 3.725, 11.812], [9.444, 1.475, 11.437], [10.095, 0.431, 12.47], [0.617, 8.298, 5.988], [5.634, 7.336, 8.668], [5.728, 3.715, 11.684], [6.863, 6.361, 9.118], [6.101, 5.603, 14.034], [8.092, 10.269, 8.064], [0.619, 5.64, 6.123], [4.843, 7.734, 10.013], [3.835, 1.949, 5.497], [0.667, 4.243, 6.953], [4.625, 6.351, 7.842], [8.202, 0.136, 6.469], [4.425, 3.103, 7.739], [7.179, 9.641, 5.658], [0.771, 4.534, 8.552], [8.822, 2.155, 8.698], [4.677, 1.736, 8.577], [6.141, 4.015, 10.156], [8.435, 2.931, 7.331], [2.425, 8.713, 9.938], [3.587, 8.321, 15.536], [10.454, 6.95, 15.047], [3.179, 2.612, 11.052], [1.352, 7.004, 6.584], [7.817, 1.752, 6.347], [5.42, 7.312, 5.496], [9.778, 3.491, 6.631], [8.24, 9.283, 14.172], [3.579, 0.453, 6.14], [7.038, 1.786, 14.449], [2.006, 3.444, 6.521], [3.342, 7.503, 10.58], [9.753, 10.49, 5.989], [1.272, 7.04, 8.217], [10.357, 7.805, 16.462], [5.799, 8.831, 6.062], [2.604, 6.095, 10.24], [2.869, 7.014, 6.035], [2.313, 1.799, 12.133], [7.788, 0.97, 9.112], [6.238, 1.427, 8.901], [0.658, 9.84, 6.485], [8.66, 4.633, 10.121], [2.009, 0.063, 5.931], [0.46, 4.858, 11.155], [0.725, 9.852, 8.094], [4.532, 5.446, 14.417], [6.962, 4.803, 15.134], [3.978, 0.544, 7.718], [3.627, 3.347, 6.343], [7.798, 7.87, 14.757], [-0.018, 8.421, 10.306], [5.976, 8.555, 7.655], [4.214, 4.76, 5.744], [7.401, 4.099, 7.854], [8.955, 6.743, 14.44], [1.167, 3.111, 18.093], [4.035, 1.654, 10.067], [9.745, 3.791, 10.978], [1.576, 4.857, 9.943], [5.754, 1.426, 13.508], [8.965, 2.924, 12.189], [1.0, 8.504, 9.084], [10.437, 2.355, 10.474], [4.566, 9.791, 5.58], [4.319, 6.324, 6.24], [6.135, 2.192, 12.112], [2.393, 3.5, 9.997], [7.358, 4.33, 22.722], [9.945, 2.577, 23.821], [4.695, 9.579, 23.814], [8.812, 8.093, 17.893], [9.947, 9.576, 23.818], [8.798, 0.83, 24.246], [5.949, 6.078, 22.238], [3.227, 6.079, 22.433], [2.111, 4.33, 22.725], [6.022, 5.984, 20.077], [2.254, 6.19, 18.656], [5.418, 2.17, 20.221], [9.944, 6.075, 23.82], [5.989, 4.332, 24.197], [7.424, 4.582, 20.489], [2.071, 4.286, 20.507], [0.738, 7.832, 24.187], [1.843, 7.904, 20.674], [9.798, 6.909, 19.273], [2.111, 7.83, 22.717], [9.51, 1.74, 19.501], [8.797, 4.33, 24.249], [8.148, 1.22, 16.717], [0.738, 4.325, 24.195], [0.724, 0.608, 15.023], [9.653, 9.946, 17.921], [5.973, 9.503, 20.147], [0.712, 2.595, 20.022], [1.796, 0.919, 20.511], [7.36, 7.825, 22.719], [4.977, 9.92, 17.742], [3.224, 2.582, 22.437], [3.266, 0.899, 16.026], [0.758, 5.567, 15.242], [5.363, 2.792, 16.334], [0.7, 2.572, 22.239], [3.896, 3.802, 15.27], [8.479, 6.076, 22.427], [6.871, 7.769, 20.697], [5.945, 2.588, 22.237], [7.361, 0.83, 22.719], [3.224, 9.58, 22.425], [3.34, 4.478, 18.819], [5.987, 0.831, 24.186], [4.215, 8.758, 13.744], [2.702, 9.632, 20.051], [8.798, 7.822, 24.246], [4.822, 5.859, 18.45], [8.474, 2.581, 22.432], [3.548, 7.833, 24.244], [7.102, 0.821, 20.592], [4.695, 2.581, 23.823], [7.456, 6.414, 18.594], [2.109, 0.829, 22.719], [6.309, 1.566, 18.467], [3.548, 0.828, 24.244], [3.815, 2.303, 18.686], [0.697, 9.581, 22.233], [5.989, 7.83, 24.19], [7.488, 3.135, 16.061], [2.344, 1.368, 14.084], [3.547, 4.333, 24.254], [4.696, 6.08, 23.823], [0.932, 6.178, 20.111], [5.947, 9.575, 22.23], [4.355, 2.15, 14.012], [2.645, 9.911, 13.56], [4.365, 8.338, 19.83], [0.704, 6.075, 22.24], [7.811, 3.694, 17.911], [0.738, 0.825, 24.193], [8.471, 9.577, 22.437], [4.849, 4.133, 20.214], [6.39, 7.252, 14.026], [6.351, 4.923, 12.58], [10.118, 4.424, 20.128], [0.772, 8.004, 14.113], [8.282, 0.701, 18.534], [1.555, 9.384, 16.065], [2.303, 9.275, 18.18], [4.604, 1.203, 17.354], [2.952, 4.46, 16.818], [8.24, 0.692, 10.645], [3.947, 7.73, 17.698], [3.397, 7.77, 12.18], [0.642, 3.982, 16.382], [1.972, 3.191, 14.879], [0.883, 9.07, 12.216], [9.07, 0.688, 14.643], [7.469, 9.42, 18.782], [9.621, 3.105, 15.644], [7.556, 7.941, 16.348], [8.703, 4.99, 18.936], [5.426, -0.172, 13.47], [9.991, 5.054, 17.45], [4.432, 0.43, 20.398]]}, "run_times": ["melt and quench of 2 cells with the learned potential PET-MAD, 64 runs (168 atoms): 2,312 to 5,656 s each on 4 vCPUs (AMD EPYC, Intel Xeon).", "r²SCAN relaxation in VASP, 128 runs (168 atoms): 1,260 to 5,704 s each on 16 vCPUs (AMD EPYC, Intel Xeon).", "HSE06 single point in VASP, 4 runs (168 atoms): 2,047 to 4,325 s each on 16 vCPUs (AMD EPYC)."]}